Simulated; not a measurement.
{"formula": "Sc", "space_group": "P6_3/mmc", "property": "sound speeds, the Debye temperature, and rough estimates of the thermal conductivity", "method": {"name": "Christoffel's equation for sound, starting from the crystal as relaxed in revTPSS", "program": "VASP 6.6.1", "run_in": "revTPSS", "by_quantity": ["Debye temperature, longitudinal speed of sound, transverse speed of sound: revTPSS, from the elastic constants"], "in_general": "The elastic constants, from strained cells in the ground state's own method, give the speeds and the Debye temperature. Cahill's model gives the conductivity of a glass, and Slack's formula a rough one for the crystal, with no scattering calculated and the anharmonicity guessed from Poisson's ratio. In our test on 51 measured crystals, with r²SCAN's elastic constants, Slack's was typically off by a factor of 2.6, either way. The ground state's own program gives the stresses. Our own scripts fit the elastic constants to them, and apply the published formulas."}, "structure": {"cell": {"a": 3.297, "c": 5.134}, "sites": [["Sc", "2c", "1/3", "2/3", 0.25]], "relaxed_in": "revTPSS", "starting_structure": "a measured one from the Crystallography Open Database"}, "values": {"longitudinal_sound_speed_of_a_polycrystal_in_km/s": 5.75, "shear_sound_speed_of_a_polycrystal_in_km/s": 3.31, "Debye_mean_of_the_sound_speeds_in_km/s": 3.67, "highest_sound_speed_in_any_direction_in_km/s": 5.88, "lowest_sound_speed_in_any_direction_in_km/s": 3.18, "acoustic_impedance_of_a_polycrystal_in_MRayl": 17.8, "Debye_temperature_from_the_elastic_constants_in_K": 378, "least_lattice_thermal_conductivity_at_300_K_by_Cahill's_model_in_W/(m_K)": 0.75, "lattice_thermal_conductivity_at_300_K_by_Slack's_formula_in_W/(m_K)": null}, "notes_on_the_results": {"notes": ["Sound, from the elastic constants by VASP's revTPSS: in a polycrystal 5.75 km/s lengthwise and 3.31 in shear, from a bulk modulus of 57.1 GPa, a shear modulus of 33.8 GPa and a density of 3.09 g/cm³. Its acoustic impedance is 17.8 MRayl.", "The three waves' speeds in km/s are 5.87, 3.27 and 3.18 along a; 5.88, 3.18 and 3.18 along c. Over all directions they range from 3.18 to 5.88.", "Debye temperature: 378 K, from a mean speed of 3.67 km/s, which is over the single crystal's directions and weights the slowest waves most.", "Cahill's model gives 0.75 W/(m K) at 300 K for the conductivity that its lattice would have as a glass, which is roughly the least that it could have.", "In revTPSS it is a metal, whose electrons carry and scatter heat, so Slack's estimate is left out."]}, "run_times": {"this_calculation": ["The learned potential PET-OMat, finite-difference Hessian to precondition DFT's relaxation, 4 runs (2 atoms): 1 to 10 s each on 4 vCPUs (Intel Xeon), summing to 21 s.", "VASP, revTPSS relaxation in a fixed cell for the elastic constants, 2 runs (2 atoms, 10,000 k-points, 1 step): 77 to 98 s each on 16 vCPUs (AMD EPYC).", "VASP, revTPSS relaxation in a fixed cell for the elastic constants, 2 runs (2 atoms, 10,000 k-points, 3 steps): 9.3 to 11 min each on 32 vCPUs.", "Together these used 12 vCPU-hours."]}}